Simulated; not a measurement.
{"formula": "Pr2Ta2O7Cl2", "space_group": "C2/m", "property": "lattice thermal conductivity", "of": {"temperature_K": 600}, "method": {"name": "the phonons' Boltzmann equation with three-phonon, four-phonon and isotope scattering, and wave-like tunnelling between branches, on forces from r²SCAN", "program": "Our DFT code, phono3py 4.13 and FourPhonon 1.3, with our own scripts for the force constants", "known_error": "In our test of r²SCAN near 300 K on 7 crystals with such strongly damped phonons, it was typically a factor of 1.4 from the measured value, and mostly too low."}, "notes": ["The crystal is taken as perfectly ordered, and any mixing of its elements on one kind of site, as in a solid solution, would usually lower the conductivity, and greatly if their masses differ widely.", "The conductivity is a mean over directions, for the perfect lattice as it is at 0 K, whether or not that survives to this temperature.", "The force constants were fitted to the forces in 108 randomly displaced supercells, with Born charges found by perturbation theory in our DFT code with r²SCAN.", "The strongest bonds set the cubic forces' share, which says little of a loosely held atom.", "The carriers' medians are weighted by the heat that each mode carries, and that of the free path needn't be the product of the other two. These medians follow whichever modes still carry the heat, so more scattering can raise them.", "The carriers' speed along a direction is only its part that way, and the figures that name no direction are of the mean.", "Branches are counted from the lowest at each wavevector.", "The phonons' mesh has 546 wavevectors, and a listed mode's share of the heat is that of all its equivalent wavevectors together. The modes nearest Γ also stand for the longer waves that the mesh misses, so their shares, and those of the lowest frequencies, depend on the mesh.", "Tunnelling between branches is in the conductivity, and is left out of the shares of the heat and of the medians.", "The 4f levels of Pr, which scatter phonons and hold heat in a real crystal, are left out.", "Wavevectors q are in the reciprocal axes of the conventional cell.", "Our tests of these vibrations against measurement had no crystal with a partly filled 4f shell in the core.", "The values leave out spin–orbit coupling.", "The remaining notes are on the crystal's structure and ground state.", "Pr is calculated as trivalent, with its 4f electrons held in the core, so their moment and levels are left out. Its PAW file is pslibrary's, regenerated with an added f projector that was set by agreement with VASP.", "Pr's filled 4f level can really lie above the anions' bands, and narrow the gap greatly.", "The gap in r²SCAN is usually too narrow, unless a real 4f level lies inside it.", "The ground state's values with spin–orbit coupling are our DFT code's without it, plus the changes that VASP finds in r²SCAN, since our DFT code can't add it with our PAW files that hold 4f electrons in the core."], "caution": "Some of these results are doubtful; see the notes after them.", "structure": {"cell": {"a": 15.475, "b": 3.936, "c": 6.938, "beta": 113.48}, "sites": [["Pr", "4i", 0.3093, 0, 0.3353], ["Ta", "4i", 0.0342, 0, 0.2967], ["O", "2a", 0, 0, 0], ["O", "4i", 0.0802, 0, 0.6518], ["O", "4i", 0.1729, 0, 0.4278], ["O", "4i", 0.4565, 0, 0.6665], ["Cl", "4i", 0.3224, 0, 0.9326]], "relaxed_in": "r²SCAN", "starting_structure": "a calculated one from the Materials Project"}, "values": {"conductivity_W_per_m_K": 3.3, "conductivity_by_axis_W_per_m_K": {"a": 2.3, "b": 5.6, "c": 2.3}, "principal_conductivities_W_per_m_K": [2.0, 2.5, 5.6], "isotopically_pure_conductivity_W_per_m_K": 3.4, "conductivity_in_100_nm_grains_W_per_m_K": 2.8, "conductivity_by_axis_within_one_100_nm_grain_W_per_m_K": {"a": 1.9, "b": 4.9, "c": 1.9}, "frequency_below_which_heat_is_carried_in_100_nm_grains_cm-1": {"50%": 82, "90%": 353}, "percent_of_heat_by_the_lowest_three_branches_in_100_nm_grains": 53, "lattice_thermal_diffusivity_mm2_per_s": 1.3, "isochoric_heat_capacity_MJ_per_m3_K": 2.61, "heat_carriers": {"median_free_path_nm": 11, "median_speed_km_per_s": 2.7, "median_lifetime_ps": 3.7, "percent_of_heat_capacity_that_carries_half_the_heat": 1.5}, "heat_carriers_along_the_best_direction": {"median_speed_km_per_s": 2.6, "median_lifetime_ps": 2.9, "percent_of_heat_capacity_that_carries_half_the_heat": 1.8}, "heat_carriers_along_the_worst_direction": {"median_speed_km_per_s": 1.9, "median_lifetime_ps": 6.7, "percent_of_heat_capacity_that_carries_half_the_heat": 0.28}, "frequency_below_which_heat_is_carried_cm-1": {"50%": 70, "90%": 284}, "percent_of_heat_by_frequency_cm-1": {"0 to 50": 33, "50 to 100": 35, "100 to 150": 14, "150 to 200": 5, "200 to 250": 2, "250 to 300": 2, "300 to 350": 1, "350 to 400": 2, "400 to 450": 2, "over 450": 4}, "percent_of_heat_by_branch": {"1": 22, "2": 22, "3": 17, "4": 7, "5": 3, "6": 3, "7 to 39": 26}, "modes_that_carry_the_most_heat": [{"branch": 1, "at": "q = (0, 1/13, 0)", "equivalent_wavevectors": 2, "frequency_cm-1": 18, "speed_km_per_s": 2.9, "lifetime_ps": 61, "percent_of_heat": 2.3}, {"branch": 3, "at": "q = (1/3, 1/13, −1/7)", "equivalent_wavevectors": 4, "frequency_cm-1": 59, "speed_km_per_s": 5.3, "lifetime_ps": 7.7, "percent_of_heat": 1.9}, {"branch": 2, "at": "q = (1/3, 0, −1/7)", "equivalent_wavevectors": 2, "frequency_cm-1": 25, "speed_km_per_s": 2.8, "lifetime_ps": 44, "percent_of_heat": 1.9}, {"branch": 1, "at": "q = (0, 1/13, 1/7)", "equivalent_wavevectors": 4, "frequency_cm-1": 27, "speed_km_per_s": 2.7, "lifetime_ps": 29, "percent_of_heat": 1.8}, {"branch": 1, "at": "q = (0, 0, 1/7)", "equivalent_wavevectors": 2, "frequency_cm-1": 18, "speed_km_per_s": 2.3, "lifetime_ps": 67, "percent_of_heat": 1.8}, {"branch": 3, "at": "q = (0, 1/13, 1/7)", "equivalent_wavevectors": 4, "frequency_cm-1": 56, "speed_km_per_s": 5.4, "lifetime_ps": 7.1, "percent_of_heat": 1.8}, {"branch": 3, "at": "q = (1/3, 1/13, 0)", "equivalent_wavevectors": 4, "frequency_cm-1": 56, "speed_km_per_s": 5.5, "lifetime_ps": 6.4, "percent_of_heat": 1.7}, {"branch": 3, "at": "q = (1/3, 0, 0)", "equivalent_wavevectors": 2, "frequency_cm-1": 37, "speed_km_per_s": 4.6, "lifetime_ps": 14, "percent_of_heat": 1.6}], "heat_capacity_weighted_anharmonic_linewidth_percent_of_frequency": 4.1, "cubic_forces_at_classical_thermal_displacements_percent_of_harmonic": 19, "four_phonon_percent_of_heat_carrying_phonons_scattering": 10, "tunnelling_percent_of_conductivity": 15}, "ground_state": {"method": "r²SCAN", "program": "our DFT code", "energy_above_hull_meV_per_atom": 0, "magnetic_order_without_4f_moments": "none"}, "notes_on_the_results": {"notes": ["The direction of the lowest principal value lies 32° from the normal to a and b.", "The conductivity would be 11% higher without four-phonon scattering, and 1% lower in the relaxation-time approximation.", "Our own correction for the longest sound waves, which phono3py's mesh samples poorly, gives 10% of the conductivity.", "The grains' walls are taken to scatter every phonon. The conductivity in grains includes 0.50 W/(m K) of tunnelling, which was calculated again with the walls' scattering added to the modes' widths. The values by axis within one grain include tunnelling.", "Tunnelling isn't calculated again for the mean values without four-phonon scattering and with one isotope of each element, but is held at 0.50 W/(m K).", "By the fitted force constants, the lowest optical mode at Γ is 67 cm⁻¹, moving the atoms mostly along b, with 92% of its kinetic energy on Ta; and the lowest mode of the waves that double the cell, at q = (0, 0, 1/2), is 45 cm⁻¹, moving the atoms mostly along a, with 46% of its kinetic energy on Ta, 40% on Pr and 12% on O. A mode can be low because its atoms are heavy, so these shares needn't show which atom is held most loosely.", "At 600 K its phonons are strongly damped. Heat then also shifts their frequencies, which is left out, and can change the value by a third or more.", "A separate calculation of its harmonic spectrum, by frozen waves, found no imaginary mode at its own wavevectors."]}, "run_times": {"this_property": ["Drawing of randomly displaced supercells: 2 s on 4 vCPUs (Intel Xeon).", "Our DFT code, r²SCAN single point, 90 runs: from 16 s (39 atoms, 4 k-points) to 33 s (65 atoms, 4 k-points) on 4 vCPUs (AMD EPYC), summing to 37 min.", "Our DFT code, r²SCAN single point, 22 runs: from 9 s (52 atoms, 2×2×2 k-mesh) to 19 s (65 atoms, 9 k-points) on 16 vCPUs (AMD EPYC), summing to 4.3 min.", "Our DFT code, r²SCAN DFPT permittivity and Born charges with their ground state (13 atoms, 48 k-points, 96-point k-mesh for the field's response in a reduced basis, 720-point k-mesh for the sum of the electric susceptibility): 2.0 min on 16 vCPUs (AMD EPYC).", "phono3py and FourPhonon, phonon Boltzmann transport with three-phonon scattering and randomly sampled four-phonon processes, after a fit of force constants to given forces (13 atoms, 546 three-phonon q-points): 5.0 min on 16 vCPUs (AMD EPYC).", "Together these used 5.5 vCPU-hours."]}}